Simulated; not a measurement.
{"formula": "Ca4BiO(PO4)3", "space_group": "P2_1/m", "property": "electric field gradients and quadrupole couplings", "method": {"name": "r²SCAN", "program": "dft", "known_error": "In our tests on 74 crystals, 83 quadrupole couplings of various elements lay typically 10% from the measured ones, and within 25% four times in five, though small ones can be far off."}, "notes": ["The gradients are for atoms at rest. Vzz is the tensor's principal value of largest size. A coupling is the size of eQVzz/h, for the isotope's tabulated quadrupole moment Q (Stone, IAEA, INDC(NDS)-0833, 2021, and for Bi arXiv:2503.19488). A site's number counts its element's sites in the structure's order. The gradients are calculated with harder PAW data than usual, which can change the gradients at elements other than Bi by about a tenth.", "Spin–orbit coupling is left out, which can move the gradients at and beside Bi. In our tests it moved some heavy elements' by next to nothing, and Bi's in Bi₂Se₃ by over half.", "The remaining notes are on the crystal's structure and ground state.", "With spin–orbit coupling a gap in r²SCAN is usually too narrow, so it needn't be nearer the real one than the gap without."], "caution": "Some of these results are doubtful; see the notes after them.", "values": {"sites": {"Ca1": {"Vzz_1e21_V_per_m2": 2.72, "asymmetry": 0.86, "isotope": "43Ca", "quadrupole_coupling_size_MHz": 2.69, "highest_NQR_line_MHz": 0.53}, "Ca2": {"Vzz_1e21_V_per_m2": 3.07, "asymmetry": 0.44, "isotope": "43Ca", "quadrupole_coupling_size_MHz": 3.02, "highest_NQR_line_MHz": 0.635}, "Ca3": {"Vzz_1e21_V_per_m2": -2.83, "asymmetry": 0.27, "isotope": "43Ca", "quadrupole_coupling_size_MHz": 2.79, "highest_NQR_line_MHz": 0.594}, "Bi": {"Vzz_1e21_V_per_m2": -89.8, "asymmetry": 0.05, "Vzz_axis": "towards a neighbouring O", "isotope": "209Bi", "quadrupole_coupling_size_MHz": 917, "highest_NQR_line_MHz": 153}, "P1": {"Vzz_1e21_V_per_m2": 1.65, "asymmetry": 0.83}, "P2": {"Vzz_1e21_V_per_m2": -0.41, "asymmetry": 0.2}, "P3": {"Vzz_1e21_V_per_m2": -0.96, "asymmetry": 0.6}, "O1": {"Vzz_1e21_V_per_m2": 7.53, "asymmetry": 0.04, "isotope": "17O", "quadrupole_coupling_size_MHz": 4.66, "highest_NQR_line_MHz": 1.4}, "O2": {"Vzz_1e21_V_per_m2": 7.73, "asymmetry": 0.04, "isotope": "17O", "quadrupole_coupling_size_MHz": 4.78, "highest_NQR_line_MHz": 1.43}, "O3": {"Vzz_1e21_V_per_m2": 7.38, "asymmetry": 0.0, "isotope": "17O", "quadrupole_coupling_size_MHz": 4.57, "highest_NQR_line_MHz": 1.37}, "O4": {"Vzz_1e21_V_per_m2": 7.83, "asymmetry": 0.06, "isotope": "17O", "quadrupole_coupling_size_MHz": 4.85, "highest_NQR_line_MHz": 1.45}, "O5": {"Vzz_1e21_V_per_m2": 7.89, "asymmetry": 0.1, "isotope": "17O", "quadrupole_coupling_size_MHz": 4.88, "highest_NQR_line_MHz": 1.46}, "O6": {"Vzz_1e21_V_per_m2": 7.77, "asymmetry": 0.02, "isotope": "17O", "quadrupole_coupling_size_MHz": 4.81, "highest_NQR_line_MHz": 1.44}, "O7": {"Vzz_1e21_V_per_m2": 5.12, "asymmetry": 0.01, "isotope": "17O", "quadrupole_coupling_size_MHz": 3.17, "highest_NQR_line_MHz": 0.95}, "O8": {"Vzz_1e21_V_per_m2": 7.45, "asymmetry": 0.56, "isotope": "17O", "quadrupole_coupling_size_MHz": 4.61, "highest_NQR_line_MHz": 1.31}, "O9": {"Vzz_1e21_V_per_m2": 7.6, "asymmetry": 0.17, "isotope": "17O", "quadrupole_coupling_size_MHz": 4.71, "highest_NQR_line_MHz": 1.4}, "O10": {"Vzz_1e21_V_per_m2": 8.19, "asymmetry": 0.05, "isotope": "17O", "quadrupole_coupling_size_MHz": 5.07, "highest_NQR_line_MHz": 1.52}}}, "structure": {"cell": {"a": 9.425, "b": 6.919, "c": 9.451, "beta": 119.77}, "sites": [["Ca", "2e", 0.0004, 0.25, 0.2648], ["Ca", "2e", 0.7553, 0.25, 0.503], ["Ca", "4f", 0.3374, 0.5022, 0.1692], ["Bi", "2e", 0.2165, 0.25, 0.7171], ["P", "2e", 0.0293, 0.25, 0.9032], ["P", "2e", 0.3732, 0.25, 0.4671], ["P", "2e", 0.5987, 0.25, 0.1303], ["O", "2e", 0.122, 0.25, 0.0903], ["O", "2e", 0.4102, 0.25, 0.0406], ["O", "2e", 0.4642, 0.25, 0.3691], ["O", "2e", 0.4966, 0.25, 0.6507], ["O", "2e", 0.6673, 0.25, 0.0132], ["O", "2e", 0.8442, 0.25, 0.8318], ["O", "2e", 0.9963, 0.25, 0.5033], ["O", "4f", 0.0856, 0.0719, 0.843], ["O", "4f", 0.2616, 0.0706, 0.4164], ["O", "4f", 0.3426, 0.5718, 0.7563]], "relaxed_in": "r²SCAN", "starting_structure": "a guess, made by putting other elements into another crystal's structure, and relaxing or resizing it with learned potentials"}, "ground_state": {"method": "r²SCAN", "program": "dft", "energy_above_hull_meV_per_atom": 1, "magnetic_order": "none"}, "notes_on_the_results": {"notes": ["By Löwdin's projections, Bi's p orbital along the axis of Vzz holds 0.58 electrons, and the two across it 0.46 each on average. These counts move charge from anions to cations, so they compare only between sites with like neighbours, and to about 0.03 electron. In our tests an imbalance of under 0.2 electron followed the gradient poorly.", "Where the asymmetry is near 1, Vzz's sign and axis say little.", "The remaining notes are on the crystal's structure and ground state.", "The ground state's band edges weren't searched for again with spin–orbit coupling, so its gap with that may be too wide.", "Without spin–orbit coupling, a wide gap in r²SCAN of an oxide of Bi is typically within about 10% of the measured edge of absorption."]}, "run_times": {"this_property": ["r²SCAN single point with electric field gradients (42 atoms, 80 k-points, 800 eV cutoff): 52 s on 16 vCPUs (AMD EPYC).", "r²SCAN single point (42 atoms, 80 k-points): 33 s on 16 vCPUs (AMD EPYC).", "Together these used 23 vCPU-minutes."]}}